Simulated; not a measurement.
{"formula": "Ce2YNi2Si2", "space_group": "R-3m", "property": "magnetic ground state among collinear orders", "method": {"name": "r²SCAN", "program": "dft", "known_error": "On compounds of Ce, Yb and the actinides in our tests, it told rightly whether a magnet has a net moment or is an antiferromagnet in 29 of 41, and gave moments to 30 of 43 that have no magnetic order. Its competing phases and elements may have used any of our builds. Put on one zero, their energies agreed within 0.13 meV per atom in nine of ten, but about one magnetic run in fifty ended in another state."}, "notes": ["The moments are spins alone, and a site's is that within a sphere whose radius is about 0.4 of its atom's shortest bond.", "The polarisation is averaged over about 0.1 eV.", "r²SCAN leaves the 4f electron of trivalent Ce at the Fermi level, which can make an insulator a metal. A partly filled 4f shell has several states in r²SCAN, and a calculation can end in one that is up to 0.1 eV per atom above the lowest.", "The moment on Ce is the spin alone, without the orbital moment, which opposes the spin and is usually larger."], "caution": "Some of these results are doubtful; see the notes after them.", "values": {"magnetic_order": "ferromagnetic", "kind_of_order_is_decided_in_this_method": true, "net_moment_μB_per_formula_unit": 1.08, "magnetisation_T": 0.096, "site_moments_μB": {"Ce": 0.49, "Ni": -0.07}, "spin_polarisation_at_fermi_level_percent": 55, "list_of_orders": [{"order": "parallel spins", "energy_meV_per_magnetic_atom": 0}, {"order": "spins opposed in none of the Ce–Ce pairs at 2.87 Å and all at 7.35 Å", "energy_meV_per_magnetic_atom": 4.8}, {"order": "spins opposed in 1/6 of the Ce–Ce pairs at 2.87 Å and half at 7.35 Å (0.4 μB on Ce)", "energy_meV_per_magnetic_atom": 12.4}, {"order": "spins opposed in 1/3 of the Ce–Ce pairs at 2.87 Å and none at 7.35 Å (0.2 μB on Ce)", "energy_meV_per_magnetic_atom": 19.0}]}, "structure": {"cell": {"a": 4.098, "c": 26.926}, "sites": [["Ce", "6c", 0, 0, 0.1366], ["Y", "3a", 0, 0, 0], ["Ni", "6c", 0, 0, 0.406], ["Si", "6c", 0, 0, 0.2626]], "relaxed_in": "r²SCAN", "starting_structure": "a calculated one from the Alexandria database"}, "ground_state": {"method": "r²SCAN", "program": "dft", "energy_above_hull_meV_per_atom": 29}, "notes_on_the_results": {"notes": ["By their coarse meshes of k-points, the list's energies can be several meV off.", "DFT often gives a metal weak moments that the real one lacks, so this one's may not be real.", "This is the lowest state found from ten collinear starts. The list's distances and energies, per Ce, are from rougher runs with fewer k-points, on the structure relaxed from parallel spins. With the full k-points, and relaxed only where that promised a gain, the best other state lies 5.2 meV per Ce higher. The list leaves out the state without moments, which lies at +20."]}}